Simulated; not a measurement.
{"formula": "HfZr2NiRu2Al3", "space_group": "Amm2", "property": "Mössbauer parameters", "of": {"nucleus": "99Ru"}, "method": {"name": "r²SCAN", "program": "dft", "known_error": "In our tests its isomer shifts missed 11 measured ones by 0.06 mm/s on average, of a range of 1.9."}, "notes": ["The parameters are for atoms at rest. Velocities are for the γ ray of 89.4 keV. The coupling is eQVzz, for the excited level's tabulated quadrupole moment Q of +231 mb (Stone, IAEA, INDC(NDS)-0833, 2021).", "The isomer shift is against Ru metal, from the density at the nucleus by a straight line that is fitted to the measured shifts of 11 sites. Four of those are complex ions, which we calculated in salts of our own choice. We haven't compared this nucleus's calculated couplings with measured ones.", "Spin–orbit coupling is left out, which can move the gradients at and beside Hf. In our tests it moved some heavy elements' by next to nothing, and Bi's in Bi₂Se₃ by over half."], "structure": {"cell": {"a": 3.37, "b": 12.317, "c": 7.158}, "sites": [["Hf", "2a", 0, 0, 0], ["Zr", "4d", 0, 0.2027, 0.3957], ["Ni", "2a", 0, 0, 0.598], ["Ru", "4e", 0.5, 0.1651, 0.0974], ["Al", "2b", 0.5, 0, 0.3501], ["Al", "4e", 0.5, 0.123, 0.7216]], "relaxed_in": "r²SCAN", "starting_structure": "a calculated one from the Open Quantum Materials Database"}, "values": {"sites": {"Ru": {"isomer_shift_mm_per_s": 0.1, "quadrupole_coupling_mm_per_s": 0.77, "Vzz_1e21_V_per_m2": 10.0, "asymmetry": 0.1, "Vzz_axis": "along a"}}}, "ground_state": {"method": "r²SCAN", "program": "dft", "energy_above_hull_meV_per_atom": 62, "magnetic_order": "none"}, "notes_on_the_results": {"notes": ["By Löwdin's projections, Ru's d orbitals hold 7.46 electrons, and dxy + dx²−y² − (dxz + dyz)/2 − dz² is +0.05, with z along the axis of Vzz. These counts move charge from anions to cations, so they compare only between sites with like neighbours, and to about 0.03 electron. A positive imbalance makes Vzz more positive, but uneven p orbitals, which aren't counted, often outweigh it."]}, "run_times": {"this_property": ["r²SCAN single point with electric field gradients, 2 runs (9 atoms): 25 s (1,260 k-points) and 29 s (2,688 k-points) on 16 vCPUs (AMD EPYC).", "r²SCAN single point (9 atoms, 600 k-points): 70 s on 4 vCPUs (Intel Xeon).", "Together these used 19 vCPU-minutes."]}}